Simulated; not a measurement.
{"formula": "Ba4RhAuZn2", "space_group": "P-6m2", "property": "Bader charges", "method": {"name": "r²SCAN+rVV10, with Bader's analysis of the density", "program": "our DFT code", "known_error": "In our tests on over 100 crystals, our DFT code's and VASP's mean charges of an element differed by 0.01 e in the median, and by about 0.3 e at most, in perchlorates, where our DFT code's match a calculation with all the electrons."}, "notes": ["Sites are numbered by element in the order of the structure's list, and are given only where an element's atoms differ by 0.05 e or more.", "A Bader charge is not an oxidation state: in a salt it's usually smaller, and in an alloy it also counts how the atoms share the space.", "Our own script averages the atoms' charges, and gives any maximum of the density on a bond between two like atoms of a non-metal or metalloid to those atoms.", "Electrons between the atoms, as in an electride, count as an atom's unless the density has a maximum there.", "The values leave out spin–orbit coupling."], "structure": {"cell": {"a": 4.529, "c": 16.898}, "sites": [["Ba", "2g", 0, 0, 0.3726], ["Ba", "2h", "1/3", "2/3", 0.1212], ["Rh", "1e", "2/3", "1/3", 0], ["Au", "1f", "2/3", "1/3", 0.5], ["Zn", "1a", 0, 0, 0], ["Zn", "1d", "1/3", "2/3", 0.5]], "relaxed_in": "r²SCAN+rVV10", "starting_structure": "a calculated one from the Open Quantum Materials Database"}, "values": {"mean_charges_e": {"Ba": 0.81, "Rh": -1.35, "Au": -1.36, "Zn": -0.27}, "charges_of_unlike_sites_e": {"Ba1": 0.75, "Ba2": 0.87}, "mean_basin_volumes_Å3": {"Ba": 47.3, "Rh": 32.0, "Au": 33.5, "Zn": 22.7}}, "ground_state": {"method": "r²SCAN+rVV10", "program": "our DFT code", "energy_above_hull_meV_per_atom": 18, "magnetic_order": "none"}, "run_times": {"this_property": ["Our DFT code, r²SCAN+rVV10 single point with Bader charges (8 atoms, 363 k-points): 45 s on 4 vCPUs (AMD EPYC)."]}}